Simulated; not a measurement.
{"material": "amorphous Tb₀.₆Sc₀.₄O₁.₅ on 4H-SiC", "family": "amorphous insulators on GaN and silicon carbide", "design": {"channel": "4H-SiC", "host": "Tb", "guest": "Sc", "share": 0.4, "nitrogen": 0}, "what": "one cell of amorphous Tb₀.₆Sc₀.₄O₁.₅", "formula": "Sc16Tb24O60", "method": "Quenched from the melt with the learned potential PET-MAD, which also gave the vibrations, and relaxed with its cell in r²SCAN (our DFT code). The gap with vibrations is from one snapshot, so its difference from the gap at rest is noisy. A gap is at Γ. It passes over one filled level for every 20 anions, and up to as many empty ones that are spread over fewer than ten atoms. The optical permittivity is from r²SCAN in VASP.", "check_against_measurements": {"summary": "Barriers for holes were compared with 18 photoemission values from three groups, mostly of simple oxides on GaN. A change of insulator within one group's values was 0.63 eV off, against 1.03 eV for predicting no change, but among the metal oxides alone it was hardly better than predicting no change. Barriers for electrons failed the same check (1.6 eV off, no better than no change), and oxynitrides, the interface's own dipole and the other properties are unchecked.", "properties": {"barrier for holes": {"bar": "missed, with an error in a change of 0.63 eV, where 0.5 was allowed and predicting no change gives 1.03", "least_change_taken_as_resolved": "0.65 eV"}}, "failed": {"barrier for electrons": "an error in a change of 1.63 eV, against a bar of 0.50 and 1.60 for predicting no change"}}, "known_limit": "Against 12 measured cases on GaN and SiC, ten of this method's conduction edges were within about 0.8 eV, as often high as low. MgO's was about 3 eV too low, and that of an oxide of Al and Ti 1.5 eV too high. So a change in the barrier for electrons between insulators was no better than predicting none. Where our DFT code holds a lanthanide's 4f shell in the core, it uses pslibrary's PAW files with an added f projector. That projector was set by agreement with VASP, so a repeat in VASP isn't wholly independent.", "caveats": ["The learned potential treated Tb as Y. DFT has Tb with its 4f shell in the core, so the edges leave out any 4f levels.", "By our own rule, a cell is partly crystallised if its cations' strongest Bragg peak is over half a perfect crystal's. Glassy ones have 0.15 to 0.4 of it, and some lie between.", "The hybrid's gaps of these glasses can miss those of real films by about 2 eV either way. Silica's is 9.9 eV against a measured 8.9 (Afanas'ev and Stesmans, 2000), and MgO's barriers on GaN are 2.3 eV for holes and 0.1 for electrons, against a measured 1.2 and 2.8 (Supardan and colleagues, 2019)."], "quench_ps": 13.8, "partly_crystallised": false, "density_g_cm3": 6.416, "optical_permittivity_zz": 3.926, "gap_ev": {"r2scan": 4.139, "hse06": 5.14, "dielectric_dependent_pbe0": 5.919, "dielectric_dependent_pbe0_with_vibrations": 5.826}, "cations": {"Sc": {"anions_around": 5.875, "median_bond_angstrom": 2.11}, "Tb": {"anions_around": 6.292, "median_bond_angstrom": 2.296}}, "largest_force_left_ev_angstrom": 0.033, "structure_from_learned_potential": {"lattice_angstrom": [[11.28, 0.0, 0.0], [0.0, 11.28, 0.0], [0.0, 0.0, 11.28]], "sites_fractional": [["Sc", 0.7643, 0.4763, 0.9773], ["Sc", 0.8353, 0.7544, 0.047], ["Sc", 0.6394, 0.5256, 0.6811], ["Tb", 0.1352, 0.0002, 0.2971], ["Tb", 0.2442, 0.4111, 0.6648], ["O", 0.2812, 0.8729, 0.2418], ["O", 0.356, 0.508, 0.3088], ["Sc", 0.7321, 0.1938, 0.9055], ["O", 0.7322, 0.4085, 0.5825], ["O", 0.5642, 0.8883, 0.3952], ["O", 0.7436, 0.888, 0.1487], ["O", 0.6981, 0.8072, 0.9189], ["O", 0.5839, 0.2456, 0.8191], ["Sc", 0.8514, 0.0224, 0.2232], ["O", 0.8946, 0.3902, 0.3927], ["O", 0.6916, 0.6236, 0.1038], ["O", 0.913, 0.6715, 0.1891], ["O", 0.835, 0.9187, 0.4459], ["Tb", 0.7909, 0.5238, 0.2719], ["O", 0.9042, 0.6105, 0.9496], ["Tb", 0.6765, 0.0243, 0.4777], ["O", 0.5824, 0.5982, 0.3288], ["Sc", 0.617, 0.9408, 0.0244], ["O", 0.8214, 0.6213, 0.6769], ["Tb", 0.2195, 0.227, 0.0208], ["O", 0.3336, 0.8801, 0.5856], ["Tb", 0.0469, 0.5566, 0.0912], ["Tb", 0.3092, 0.6794, 0.1902], ["O", 0.0876, 0.8633, 0.4637], ["O", 0.7879, 0.1379, 0.0749], ["O", 0.9288, 0.8587, 0.9204], ["O", 0.4206, 0.7008, 0.813], ["O", 0.3715, 0.2457, 0.9147], ["Tb", 0.623, 0.2097, 0.1811], ["O", 0.4265, 0.07, 0.7113], ["Tb", 0.4725, 0.4087, 0.8935], ["Tb", 0.1993, 0.7323, 0.5624], ["Tb", 0.6305, 0.7689, 0.2564], ["O", 0.5983, 0.1968, 0.4953], ["O", 0.2882, 0.5474, 0.5425], ["Tb", 0.3501, 0.9655, 0.0868], ["O", 0.6338, 0.5358, 0.8616], ["O", 0.4804, 0.4333, 0.6883], ["O", 0.5129, 0.0763, 0.0808], ["O", 0.1438, 0.6969, 0.7479], ["Sc", 0.1899, 0.5135, 0.3857], ["Sc", 0.7754, 0.933, 0.7999], ["Tb", 0.9561, 0.7093, 0.7917], ["O", 0.5786, 0.6606, 0.581], ["O", 0.1341, 0.6254, 0.258], ["Tb", 0.0543, 0.0066, 0.8777], ["O", 0.8787, 0.1732, 0.5353], ["O", 0.733, 0.1178, 0.3162], ["Sc", 0.7413, 0.2929, 0.4464], ["O", 0.8352, 0.6576, 0.4135], ["O", 0.112, 0.3741, 0.0896], ["O", 0.6718, 0.3684, 0.2967], ["O", 0.3283, 0.0552, 0.4129], ["O", 0.2779, 0.4677, 0.8428], ["Tb", 0.4742, 0.8678, 0.7232], ["Tb", 0.5016, 0.2474, 0.6428], ["Tb", 0.3142, 0.2361, 0.3425], ["O", 0.4946, 0.8053, 0.1266], ["O", 0.0813, 0.0614, 0.6947], ["O", 0.2243, 0.0256, 0.9585], ["O", 0.6491, 0.036, 0.8815], ["Sc", 0.2663, 0.6384, 0.8698], ["Tb", 0.9584, 0.2387, 0.7377], ["Tb", 0.5148, 0.4619, 0.1981], ["Tb", 0.7564, 0.7639, 0.5587], ["O", 0.317, 0.2548, 0.5719], ["O", 0.0503, 0.1952, 0.9206], ["O", 0.4582, 0.9174, 0.9165], ["O", 0.0986, 0.1021, 0.4604], ["O", 0.1964, 0.6747, 0.0267], ["O", 0.4487, 0.2848, 0.2245], ["O", 0.3473, 0.7204, 0.404], ["O", 0.845, 0.3331, 0.8871], ["O", 0.6265, 0.3592, 0.0403], ["Sc", 0.99, 0.741, 0.3391], ["Sc", 0.0059, 0.2422, 0.402], ["Sc", 0.453, 0.5945, 0.4595], ["Tb", 0.2556, 0.0691, 0.5961], ["O", 0.0471, 0.3876, 0.6488], ["O", 0.9843, 0.9001, 0.2369], ["O", 0.2471, 0.1255, 0.1871], ["O", 0.0636, 0.6148, 0.4793], ["O", 0.8991, 0.8624, 0.6756], ["O", 0.1529, 0.3437, 0.3798], ["Sc", 0.9723, 0.9872, 0.5478], ["Sc", 0.4733, 0.1052, 0.8803], ["O", 0.9832, 0.1535, 0.2443], ["Sc", 0.3873, 0.8917, 0.4025], ["Tb", 0.9178, 0.5036, 0.5503], ["Tb", 0.5467, 0.6866, 0.9626], ["Tb", 0.9473, 0.2689, 0.0776], ["O", 0.4277, 0.5552, 0.0477], ["O", 0.8564, 0.0911, 0.8098], ["O", 0.6569, 0.9125, 0.6551], ["O", 0.8727, 0.4371, 0.1192]]}, "structure_after_r2scan": {"lattice_angstrom": [[11.205, -0.049, -0.475], [-0.049, 11.426, 0.237], [-0.475, 0.237, 11.13]], "sites_fractional": [["Sc", 0.7712, 0.4761, 0.9787], ["Sc", 0.8493, 0.7693, 0.0611], ["Sc", 0.6645, 0.515, 0.6842], ["Tb", 0.1326, 0.0092, 0.2916], ["Tb", 0.2464, 0.386, 0.6857], ["O", 0.2777, 0.8781, 0.2417], ["O", 0.3783, 0.4368, 0.3716], ["Sc", 0.7314, 0.1768, 0.9038], ["O", 0.7693, 0.3841, 0.6156], ["O", 0.5595, 0.8875, 0.4], ["O", 0.7418, 0.8882, 0.1563], ["O", 0.6999, 0.8127, 0.9265], ["O", 0.5775, 0.2461, 0.8373], ["Sc", 0.8386, 0.0269, 0.233], ["O", 0.8932, 0.3884, 0.4068], ["O", 0.695, 0.6295, 0.126], ["O", 0.9394, 0.6687, 0.2004], ["O", 0.8309, 0.9167, 0.4293], ["Tb", 0.8093, 0.5204, 0.2653], ["O", 0.8944, 0.6201, 0.9597], ["Tb", 0.6744, 0.0277, 0.4794], ["O", 0.5027, 0.6286, 0.3066], ["Sc", 0.6122, 0.9425, 0.0238], ["O", 0.8372, 0.6182, 0.6788], ["Tb", 0.243, 0.2593, 0.9996], ["O", 0.3338, 0.8747, 0.5879], ["Tb", 0.059, 0.5559, 0.0914], ["Tb", 0.3238, 0.6973, 0.1899], ["O", 0.0784, 0.8596, 0.4705], ["O", 0.7754, 0.1383, 0.0784], ["O", 0.9372, 0.8684, 0.9299], ["O", 0.4184, 0.6994, 0.8113], ["O", 0.3526, 0.2566, 0.8288], ["Tb", 0.6183, 0.2271, 0.1687], ["O", 0.4373, 0.0644, 0.7001], ["Tb", 0.4849, 0.4118, 0.8837], ["Tb", 0.2011, 0.7208, 0.5673], ["Tb", 0.6347, 0.7651, 0.2723], ["O", 0.5965, 0.1993, 0.499], ["O", 0.279, 0.5353, 0.5623], ["Tb", 0.3534, 0.9811, 0.0931], ["O", 0.6401, 0.545, 0.8587], ["O", 0.4985, 0.4359, 0.6771], ["O", 0.5151, 0.088, 0.0681], ["O", 0.1386, 0.6655, 0.7458], ["Sc", 0.1953, 0.497, 0.3939], ["Sc", 0.7808, 0.9311, 0.8065], ["Tb", 0.9693, 0.7156, 0.808], ["O", 0.5967, 0.6382, 0.5681], ["O", 0.1907, 0.5759, 0.2396], ["Tb", 0.0674, 0.0225, 0.879], ["O", 0.8714, 0.1631, 0.5399], ["O", 0.7274, 0.1335, 0.3192], ["Sc", 0.7414, 0.292, 0.4546], ["O", 0.8053, 0.6709, 0.3983], ["O", 0.1203, 0.3766, 0.0728], ["O", 0.6609, 0.3843, 0.3059], ["O", 0.3223, 0.0519, 0.4052], ["O", 0.2842, 0.4579, 0.8676], ["Tb", 0.483, 0.8729, 0.7328], ["Tb", 0.4967, 0.2473, 0.6422], ["Tb", 0.3137, 0.2466, 0.3343], ["O", 0.4991, 0.8197, 0.1236], ["O", 0.0952, 0.0244, 0.6948], ["O", 0.2604, 0.0621, 0.9348], ["O", 0.6433, 0.0278, 0.8675], ["Sc", 0.2743, 0.6293, 0.8831], ["Tb", 0.9205, 0.2595, 0.7279], ["Tb", 0.4968, 0.4659, 0.207], ["Tb", 0.7523, 0.7636, 0.5626], ["O", 0.3117, 0.2503, 0.562], ["O", 0.058, 0.2092, 0.9063], ["O", 0.4488, 0.9202, 0.9167], ["O", 0.0898, 0.0951, 0.4613], ["O", 0.184, 0.6913, 0.0136], ["O", 0.4197, 0.2897, 0.1722], ["O", 0.3305, 0.7096, 0.4179], ["O", 0.8341, 0.3324, 0.894], ["O", 0.6224, 0.3888, 0.0493], ["Sc", 0.9618, 0.7667, 0.3517], ["Sc", 0.0006, 0.2386, 0.4027], ["Sc", 0.4421, 0.575, 0.4771], ["Tb", 0.2571, 0.0623, 0.5915], ["O", 0.0511, 0.3762, 0.6475], ["O", 0.975, 0.9056, 0.2268], ["O", 0.2273, 0.1291, 0.1666], ["O", 0.0583, 0.6158, 0.4513], ["O", 0.8961, 0.8609, 0.6805], ["O", 0.1425, 0.3334, 0.3642], ["Sc", 0.9758, 0.9811, 0.5533], ["Sc", 0.448, 0.105, 0.8725], ["O", 0.9758, 0.1532, 0.2456], ["Sc", 0.3814, 0.8827, 0.4112], ["Tb", 0.9349, 0.5096, 0.5561], ["Tb", 0.5536, 0.6862, 0.9709], ["Tb", 0.9643, 0.2655, 0.0707], ["O", 0.4151, 0.5763, 0.0487], ["O", 0.8603, 0.0918, 0.8133], ["O", 0.6604, 0.9067, 0.6532], ["O", 0.8877, 0.4291, 0.1242]]}, "run_times": ["r²SCAN and HSE06 on the channel's crystal in our DFT code (8 atoms): 8 s on 16 vCPUs (Intel Xeon).", "melt, quench and vibrations of the glass with PET-MAD, 6 runs (100 atoms): 1,841 to 5,750 s each on 4 vCPUs (AMD EPYC).", "r²SCAN relaxation of the glass in our DFT code, 6 runs (100 atoms): 122 to 673 s each on 16 vCPUs (AMD EPYC, Intel Xeon).", "levels of the glass in our DFT code, once with HSE06 and twice with dielectric-dependent PBE0, 6 runs (100 atoms): 209 to 408 s each on 16 vCPUs (AMD EPYC, Intel Xeon).", "melt and quench of the insulator on the channel with PET-MAD, 10 runs (275 atoms): 703 to 1,773 s each on 16 vCPUs (AMD EPYC, Intel Xeon).", "r²SCAN relaxation of the stack in our DFT code, 10 runs (371 atoms): 225 to 680 s each on 16 vCPUs (AMD EPYC, Intel Xeon)."]}